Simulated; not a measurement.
{"title": "Electromigration: the electrons' wind on Si as it jumps into a vacancy of TiSi", "method": "Plane-wave PAW DFT, at 570 eV with a Fermi–Dirac smearing of 0.1 eV and no spin–orbit coupling, in a cell of 128 sites at the cold lattice. r²SCAN relaxed this named jump's ends, from shaken starts, and its path, by a nudged elastic band of five images that also tried three routes to the side, and searched its start and top for lower electronic states. Other routes through the crystal weren't searched here. On a spline through that band, and with no further relaxation, 9 images (half of them by symmetry) gave self-consistent Hamiltonians on 4×4×4 k-points, which the program projected on s, p and d orbitals on 2×2×2. The highest energy is that of a parabola through the top three. The wind is from our own script, and not from that program. It sets each Hamiltonian into the infinite crystal, solves for the scattered waves at the Fermi level (broadened by 0.06 eV) to all orders, fills them as a current would with one relaxation time for all, and sums their work on the atom and its yielding neighbours. Between images it interpolates the Hamiltonians by a cubic, and takes more points of that wherever the force peaks. PBEsol, RPBE and LAK take the same path, scaled to each one's own volume of the crystal, and start from the same spin state. This is a jump in the bulk, whereas atoms in a thin line mostly move along its boundaries and faces. LAK's energies aren't given.", "our tests": "From cells of 64 sites to ones of 108 or 125, r²SCAN's K changed by 1 to 11% for the own atoms of Al, Cu and Mo, by 9 µΩ·cm (over half of a value near zero) for Rh's, and by 40% for Ni in NiAl. From about 100 sites to twice as many, it changed by 7% for that jump and by 4% for one of Al in CuAl2. Twice as many images changed it by 2% or less for Mn in Cu and Nb in Al3Nb, by 3 and 12 µΩ·cm (17% and nearly all, of values near zero) for Ir in IrAl and Rh in RhSi, and by 6 to 48% for Co in Cu, Rh, Ir, W and Co2Si, whose electronic state seems to switch on the way. A band of 11 images changed it by at most 5% in five crooked jumps, and twice the broadening raised Mo's by 11%. On unrelaxed jumps in PBEsol, a rough second route through the program's own linear response gave the force at the top within about 15% in Cu and Al and 35% in Mo. The single relaxation time is untested, and matters most where electrons and holes nearly cancel.", "lab check": "This method missed its lab check. Against 14 firmly measured effective charges times resistivities, nearly all in noble or simple metals, the main method had the wrong sign in 1 (sodium, whose cold cell distorted), and erred by a factor of 1.7 on average, with a wrong sign counted as tenfold. Against 14 less certain ones it had the wrong sign in 4, and the factor was 3.3. In transition metals its sign was wrong in 3 of 4. Most measurements include the direct force, and laboratories differ severalfold. We found none for Ru, Mo, Rh, Ir, W or a compound.", "host": {"formula": "TiSi", "structure": "FeB type", "space group": "Pnma (62)", "a, b and c in r²SCAN, Å": [6.508, 3.631, 4.991]}, "jump": {"sites": "from the Si site to another", "length, Å": 2.39, "in units of a, b and c": [-0.09, 0.5, 0.29], "its path, in r²SCAN": "With its copies this jump leads only along chains. By itself it then carries matter only that way, so K along the jump needn't be that of the drift."}, "result": {"about": "K is the current's work over the whole jump, divided by the jump's length, the charge e and the current density. It's negative where the atom is pushed along the electrons' flow, towards the anode, and K over the metal's resistivity is the wind's part of this jump's effective charge Z*. The field's direct force isn't in it. An element's measured Z* combines all the jumps that carry it through the crystal, and a solute's also has the flow of vacancies around it.", "the wind's coefficient K, in µΩ·cm, for a current along the jump": {"r²SCAN": -77, "PBEsol": -53, "RPBE": -70, "LAK": -84}, "K with the Fermi level 0.05 eV lower and higher, in r²SCAN": [-106, -46], "direction": "As calculated, with the current along the jump, the wind pushes it along the electrons' flow in each method, and their range is 44% of their mean. K's real sign may be the opposite, since this method often had the wrong sign against the few, uncertain measurements in transition metals. This record's doubts may reach the sign too.", "K for other currents, over the jump's length in their direction, in r²SCAN": {"along b": 137, "along c": -347}, "the size of its mean force at 10 MA/cm², in r²SCAN, eV/µm": 0.077, "the highest energy over the start, with no current, eV": {"r²SCAN": 0.76, "PBEsol": 0.68, "RPBE": 0.67}, "rates": {"about": "The common logarithm of (kT/h) exp(−E/kT), per second, for this jump once the vacancy is there, with the highest energy as E. The prefactor is assumed, so it may be a power of ten or two off. In our tests, larger cells changed such barriers by up to 7%, or by up to about 2.5 powers of ten at 105 °C.", "105 °C": {"r²SCAN": 2.8, "PBEsol": 3.8, "RPBE": 4.0}, "400 °C": {"r²SCAN": 7.5, "PBEsol": 8.1, "RPBE": 8.1}}}, "along the path, in r²SCAN": {"the atom's progress along the jump at each image, Å": [0.14, 0.37, 0.63, 0.91, 1.19, 1.47, 1.76, 2.02, 2.25], "energy at each image, eV": [0.0, 0.11, 0.38, 0.66, 0.76, 0.66, 0.38, 0.11, 0.0], "K in each stretch between images, µΩ·cm": [-335, -126, 13, 46, 46, 13, -126, -337], "its nearest atoms in r²SCAN, Å": {"at the start": ["1 Si at 2.37", "1 Ti at 2.54", "1 Ti at 2.56", "4 Ti at 2.64", "1 Ti at 2.68"], "at the top": ["2 Ti at 2.47", "2 Ti at 2.49", "2 Si at 2.67"]}, "the whole defect's resistivity, µΩ·cm per at.%": {"by our script, with Ziman's formula, along the jump": {"at the start": 125.0, "at the middle image": 86.1}, "at the start, as a mean over directions": {"by that formula": 126.0, "by the program's own solver, in r²SCAN": 143.0}}}, "doubts": ["Some of these results are doubtful; see the notes after them."], "series": ["The electrons' wind on the host atoms in conductors for wiring"], "structures, in r²SCAN": {"crystal": {"primitive vectors, Å": [[0.0, 3.6313, 0.0], [0.0, 0.0, 4.9906], [6.5078, 0.0, 0.0]], "atoms, Å": ["Ti 4.3989 0.9078 1.8552", "Ti 2.1089 2.7234 3.1354", "Ti 5.3628 2.7234 4.3505", "Ti 1.145 0.9078 0.6401", "Si 3.5399 0.9078 4.2686", "Si 2.9679 2.7234 0.722", "Si 6.2218 2.7234 1.7733", "Si 0.286 0.9078 3.2173"], "supercell, in primitive vectors": [[0, 0, 2], [2, 2, 1], [-2, 2, -1]]}, "the jump's two sites, Å": [[3.5399, 0.9078, 4.2686], [2.9679, 2.7235, 5.7125]], "the atom and its nearest at the start, from its first site": ["Si -0.044 0.092 0.1", "Si -0.567 -1.798 1.43", "Ti -1.443 1.817 -1.141", "Ti 1.842 1.817 0.077", "Ti 1.801 -1.791 0.075", "Ti 0.846 -0.003 -2.383", "Ti 0.855 -0.01 2.581", "Ti -1.421 -1.8 -1.129", "Ti -2.404 -0.017 1.362", "Si -3.254 -0.001 -1.052", "Si -0.044 3.541 0.101", "Si 3.258 0.004 -1.049", "Si -0.003 -3.628 -0.001", "Si 2.629 1.816 2.475", "Si -0.566 1.817 -3.537", "Si 2.674 -1.807 2.491", "Si 2.673 1.817 -2.492", "Si -0.571 -1.815 -3.545", "Si 2.679 -1.81 -2.495", "Ti 4.121 0.011 1.366", "Ti -1.435 1.816 3.87"], "the atom and its nearest at the top, from its first site": ["Si -0.286 0.908 0.722", "Ti -1.478 1.851 -1.226", "Ti 0.906 -0.036 2.67", "Ti 1.923 1.844 0.068", "Ti -2.495 -0.028 1.376", "Si -0.537 -1.671 1.367", "Si -0.035 3.487 0.077", "Ti 0.835 0.021 -2.365", "Ti -1.407 1.794 3.809", "Ti 0.858 3.584 2.567", "Ti -1.431 -1.769 -1.123", "Ti -2.386 3.586 1.354", "Ti 1.814 -1.771 0.09", "Si -3.255 0.012 -1.055", "Si 2.683 1.803 2.499", "Si 3.245 0.002 -1.05", "Si -3.817 1.813 2.494", "Ti -1.428 -1.813 3.836", "Ti 0.856 3.628 -2.392"]}, "notes_on_the_results": {"doubts": ["This crystal has few carriers, and our tests were in good metals, so K may be far off."]}, "run_times": ["r²SCAN relaxation of the perfect crystal (8 atoms): 20 s on 8 vCPUs (AMD EPYC).", "r²SCAN relaxations and nudged elastic band in the DFT code (127 atoms): 4,431 s on 16 vCPUs (AMD EPYC).", "r²SCAN single points along a jump, with their models in local orbitals, in the DFT code (127 atoms): 5,085 s on 32 vCPUs (Intel Xeon).", "PBEsol stresses of the perfect crystal, for its volume, in the DFT code (8 atoms): 35 s on 8 vCPUs (AMD EPYC).", "PBEsol single points along a jump, with their models in local orbitals, in the DFT code (127 atoms): 5,399 s on 32 vCPUs (Intel Xeon).", "RPBE stresses of the perfect crystal, for its volume, in the DFT code (8 atoms): 35 s on 8 vCPUs (AMD EPYC).", "RPBE single points along a jump, with their models in local orbitals, in the DFT code (127 atoms): 3,682 s on 32 vCPUs (AMD EPYC 9755).", "LAK stresses of the perfect crystal, for its volume, in the DFT code (8 atoms): 43 s on 8 vCPUs (AMD EPYC).", "LAK single points along a jump, with their models in local orbitals, in the DFT code (127 atoms): 4,070 s on 32 vCPUs (Intel Xeon).", "r²SCAN residual resistivity in the DFT code (127 atoms): 627 s on 16 vCPUs (AMD EPYC)."]}